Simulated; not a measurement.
{"formula": "VO2", "space_group": "P4/ncc", "property": "orbital make-up of the electronic states", "method": {"name": "r²SCAN+U (U = 1 eV on V), with Löwdin's projections of the states", "program": "our DFT code", "known_error": "In our tests on eleven compounds of Cr to Ni, VASP's U, which acts on other orbitals than our DFT code's, gave the d states 1 to 9 points more of the valence edge, in one made the lowest empty state another band's, and moved the d states' centre up by up to 0.4 eV and the anion's p down by up to 0.6 in the five where those were compared, while another choice of orbitals often changes a share by 10 to 60% of itself."}, "notes": ["Our DFT code projects the states on free atoms' orbitals, made orthogonal by Löwdin's method, and our own script averages over energy, so counts and shares are approximate.", "A shell's centre is the mean energy of the middle 80% of its filled states, over all its element's atoms, and its marks are the means around their 10% and 90% points. Its count includes its share of the bonds, so a formally empty shell has one too.", "What a shell has below the lowest energy that is counted, as in the 2s bands of N, O and F, is left out, so its count can be short.", "Energies are from the valence-band top, and states are counted down to −12 eV. A shell may have gaps between its marks, so its centre is a mean and needn't be a level. Weight in a distant band can pull a mark far out, and the centre too.", "The U lowers the filled states of the shell that it acts on and raises the empty ones, so these figures depend on its size.", "The shares of the highest filled and the lowest empty state are means over any states that are degenerate with them. Those within 0.3 eV can differ, since a flatter band nearby can outweigh that state.", "The rest of the states lies in shells that aren't named, such as most elements' outer s, or in no orbital, as between the atoms. Most metals' empty p shells aren't projected on, so their neighbours' counts and shares take in part of that weight.", "The remaining notes are on the crystal's structure and ground state.", "r²SCAN+U can choose the wrong magnetic order, or give one to a crystal that really has none.", "A U can give moments to a compound with one d electron that really has none, as it does the metal SrVO₃, and VO₂, whose ions really pair."], "caution": "The crystal's structure or ground state is in some doubt; see the notes after the results.", "structure": {"origin_choice": 2, "cell": {"a": 8.463, "c": 7.63}, "sites": [["V", "16g", 0.0475, 0.7272, 0.1256], ["O", "16g", 0.0905, 0.0889, 0.3757], ["O", "16g", 0.0981, 0.744, 0.3756]], "relaxed_in": "r²SCAN+U (U = 1 eV on V)", "starting_structure": "a calculated one from the Materials Project"}, "values": {"filled_shells": {"V 3d": {"electrons_per_atom": 3.0, "centre_eV": -3.68, "lower_mark_eV": -6.2, "upper_mark_eV": -0.3}, "O 2p": {"electrons_per_atom": 4.8, "centre_eV": -4.17, "lower_mark_eV": -6.1, "upper_mark_eV": -2.2}}, "shares_within_0.3_eV_of_the_valence_band_top_percent": {"V 3d": 77, "O 2p": 21, "the rest": 2}, "shares_within_0.3_eV_of_the_conduction_band_bottom_percent": {"V 3d": 81, "O 2p": 17, "the rest": 2}, "shares_of_the_highest_filled_state_percent": {"V 3d": 71, "O 2p": 27, "the rest": 2}, "shares_of_the_lowest_empty_state_percent": {"V 3d": 84, "O 2p": 15, "the rest": 2}}, "ground_state": {"method": "r²SCAN+U", "program": "our DFT code", "energy_above_hull_meV_per_atom": 15, "magnetic_order": "antiferromagnetic"}, "notes_on_the_results": {"notes": ["The remaining notes are on the crystal's structure and ground state.", "The crystal lies 15 meV per atom above another structure of this formula, one from our own calculations in space group P2_1/c.", "Another structure of this formula, a measured one (COD 3000344) in space group P2_1/c, lies 6 meV per atom below the crystal.", "The electrons with a U may settle in several states, and this is the lowest that a search found in this cell."]}, "run_times": {"this_property": ["Our DFT code, r²SCAN+U single point with density of states (48 atoms, 36 k-points, 392-point k-mesh for the density of states, spin-polarised): 3.6 min on 16 vCPUs (AMD EPYC)."]}}